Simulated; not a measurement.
{"formula": "C16H28Cu4I4N4O2S2", "space_group": "P-1", "property": "electric field gradients and quadrupole couplings", "method": {"name": "r²SCAN+rVV10", "program": "dft", "known_error": "In our tests on 74 crystals, 83 quadrupole couplings of various elements lay typically 10% from the measured ones, and within 25% four times in five, though small ones can be far off."}, "notes": ["The gradients are for atoms at rest. Vzz is the tensor's principal value of largest size. A coupling is the size of eQVzz/h, for the isotope's tabulated quadrupole moment Q (Stone, IAEA, INDC(NDS)-0833, 2021). A site's number counts its element's sites in the structure's order.", "Spin–orbit coupling is left out, which can move the gradients at and beside I. In our tests it moved some heavy elements' by next to nothing, and Bi's in Bi₂Se₃ by over half.", "Our tests had no ²H, and no ¹⁴N in a molecule. Where water or a CH₃, NH₃ or NH₄ group turns, a measured coupling is an average, and can be far smaller.", "The remaining notes are on the crystal's structure and ground state.", "r²SCAN binds monovalent Cu in halides too weakly against divalent Cu and the metal, by 0.3 to 0.5 eV for each Cu atom in our tests against measurement. So it makes the real CuCl, CuBr and CuI unstable, and halides with less Cu too stable.", "r²SCAN+rVV10 puts Cu's and Ag's filled d levels too high, so such a compound's gap is typically 0.6 to 1.1 eV too narrow, and can close."], "caution": "Some of these results are doubtful; see the notes after them.", "values": {"sites": {"N1": {"Vzz_1e21_V_per_m2": -9.22, "asymmetry": 0.03, "isotope": "14N", "quadrupole_coupling_size_MHz": 4.55, "highest_NQR_line_MHz": 3.45}, "N2": {"Vzz_1e21_V_per_m2": -5.33, "asymmetry": 0.07, "isotope": "14N", "quadrupole_coupling_size_MHz": 2.64, "highest_NQR_line_MHz": 2.02}, "H1": {"Vzz_1e21_V_per_m2": 2.59, "asymmetry": 0.06, "isotope": "2H", "quadrupole_coupling_size_MHz": 0.179, "highest_NQR_line_MHz": 0.137}, "H2": {"Vzz_1e21_V_per_m2": 2.71, "asymmetry": 0.02, "isotope": "2H", "quadrupole_coupling_size_MHz": 0.187, "highest_NQR_line_MHz": 0.141}, "H3": {"Vzz_1e21_V_per_m2": 2.62, "asymmetry": 0.06, "isotope": "2H", "quadrupole_coupling_size_MHz": 0.181, "highest_NQR_line_MHz": 0.138}, "H4": {"Vzz_1e21_V_per_m2": 2.76, "asymmetry": 0.03, "isotope": "2H", "quadrupole_coupling_size_MHz": 0.191, "highest_NQR_line_MHz": 0.145}, "H5": {"Vzz_1e21_V_per_m2": 2.65, "asymmetry": 0.02, "isotope": "2H", "quadrupole_coupling_size_MHz": 0.183, "highest_NQR_line_MHz": 0.138}, "H6": {"Vzz_1e21_V_per_m2": 2.72, "asymmetry": 0.02, "isotope": "2H", "quadrupole_coupling_size_MHz": 0.188, "highest_NQR_line_MHz": 0.142}, "H7": {"Vzz_1e21_V_per_m2": 2.81, "asymmetry": 0.03, "isotope": "2H", "quadrupole_coupling_size_MHz": 0.194, "highest_NQR_line_MHz": 0.147}, "H8": {"Vzz_1e21_V_per_m2": 2.71, "asymmetry": 0.07, "isotope": "2H", "quadrupole_coupling_size_MHz": 0.188, "highest_NQR_line_MHz": 0.144}, "H9": {"Vzz_1e21_V_per_m2": 2.62, "asymmetry": 0.07, "isotope": "2H", "quadrupole_coupling_size_MHz": 0.181, "highest_NQR_line_MHz": 0.139}, "H10": {"Vzz_1e21_V_per_m2": 2.63, "asymmetry": 0.06, "isotope": "2H", "quadrupole_coupling_size_MHz": 0.182, "highest_NQR_line_MHz": 0.139}, "H11": {"Vzz_1e21_V_per_m2": 2.72, "asymmetry": 0.02, "isotope": "2H", "quadrupole_coupling_size_MHz": 0.188, "highest_NQR_line_MHz": 0.142}, "H12": {"Vzz_1e21_V_per_m2": 2.78, "asymmetry": 0.04, "isotope": "2H", "quadrupole_coupling_size_MHz": 0.192, "highest_NQR_line_MHz": 0.146}, "H13": {"Vzz_1e21_V_per_m2": 2.74, "asymmetry": 0.04, "isotope": "2H", "quadrupole_coupling_size_MHz": 0.19, "highest_NQR_line_MHz": 0.144}, "H14": {"Vzz_1e21_V_per_m2": 2.67, "asymmetry": 0.02, "isotope": "2H", "quadrupole_coupling_size_MHz": 0.184, "highest_NQR_line_MHz": 0.139}, "Cu1": {"Vzz_1e21_V_per_m2": -2.93, "asymmetry": 0.2, "Vzz_axis": "towards a neighbouring S", "isotope": "63Cu", "quadrupole_coupling_size_MHz": 15.6, "highest_NQR_line_MHz": 7.84}, "Cu2": {"Vzz_1e21_V_per_m2": 4.05, "asymmetry": 0.81, "Vzz_axis": "at 89° to its shortest bond (to N)", "isotope": "63Cu", "quadrupole_coupling_size_MHz": 21.5, "highest_NQR_line_MHz": 11.9}, "C1": {"Vzz_1e21_V_per_m2": 3.38, "asymmetry": 0.59}, "C2": {"Vzz_1e21_V_per_m2": 2.8, "asymmetry": 0.51}, "C3": {"Vzz_1e21_V_per_m2": 2.84, "asymmetry": 0.39}, "C4": {"Vzz_1e21_V_per_m2": 1.03, "asymmetry": 0.41}, "C5": {"Vzz_1e21_V_per_m2": 2.82, "asymmetry": 0.42}, "C6": {"Vzz_1e21_V_per_m2": 2.89, "asymmetry": 0.07}, "C7": {"Vzz_1e21_V_per_m2": 2.17, "asymmetry": 0.24}, "C8": {"Vzz_1e21_V_per_m2": -3.85, "asymmetry": 0.03}, "O": {"Vzz_1e21_V_per_m2": -14.4, "asymmetry": 0.29, "isotope": "17O", "quadrupole_coupling_size_MHz": 8.93, "highest_NQR_line_MHz": 2.64}, "S": {"Vzz_1e21_V_per_m2": -18.4, "asymmetry": 0.68, "isotope": "33S", "quadrupole_coupling_size_MHz": 30.9, "highest_NQR_line_MHz": 16.6}, "I1": {"Vzz_1e21_V_per_m2": -31.9, "asymmetry": 0.66, "isotope": "127I", "quadrupole_coupling_size_MHz": 530, "highest_NQR_line_MHz": 148}, "I2": {"Vzz_1e21_V_per_m2": 33.8, "asymmetry": 0.5, "isotope": "127I", "quadrupole_coupling_size_MHz": 562, "highest_NQR_line_MHz": 161}}}, "structure": {"cell": {"a": 7.206, "b": 9.022, "c": 12.456, "alpha": 112.58, "beta": 94.94, "gamma": 103.4}, "sites": [["N", "2i", 0.0323, 0.3667, 0.0237], ["N", "2i", 0.4596, 0.9115, 0.8008], ["H", "2i", 0.0061, 0.3229, 0.8448], ["H", "2i", 0.0622, 0.86, 0.7441], ["H", "2i", 0.0814, 0.4224, 0.26], ["H", "2i", 0.0582, 0.0221, 0.4042], ["H", "2i", 0.1168, 0.0644, 0.1766], ["H", "2i", 0.1963, 0.7883, 0.1164], ["H", "2i", 0.2614, 0.9746, 0.3377], ["H", "2i", 0.2612, 0.5516, 0.1596], ["H", "2i", 0.2681, 0.3545, 0.1932], ["H", "2i", 0.2813, 0.5275, 0.0134], ["H", "2i", 0.2826, 0.1396, 0.9923], ["H", "2i", 0.2976, 0.1036, 0.4923], ["H", "2i", 0.3896, 0.2642, 0.9187], ["H", "2i", 0.4631, 0.7564, 0.9673], ["Cu", "2i", 0.1507, 0.4455, 0.5236], ["Cu", "2i", 0.4425, 0.7039, 0.6671], ["C", "2i", 0.0103, 0.7401, 0.9232], ["C", "2i", 0.086, 0.6686, 0.0887], ["C", "2i", 0.0842, 0.1747, 0.239], ["C", "2i", 0.1142, 0.3128, 0.1962], ["C", "2i", 0.1798, 0.5287, 0.0743], ["C", "2i", 0.2126, 0.0683, 0.4051], ["C", "2i", 0.4117, 0.1798, 0.9592], ["C", "2i", 0.4413, 0.0319, 0.872], ["O", "2i", 0.1423, 0.8726, 0.9705], ["S", "2i", 0.2545, 0.2554, 0.379], ["I", "2i", 0.2191, 0.7229, 0.4953], ["I", "2i", 0.319, 0.4522, 0.7234]], "relaxed_in": "r²SCAN+rVV10", "starting_structure": "a measured one from the Crystallography Open Database"}, "ground_state": {"method": "r²SCAN+rVV10", "program": "dft", "energy_above_hull_meV_per_atom": 180, "magnetic_order": "none"}, "notes_on_the_results": {"notes": ["By Löwdin's projections, Cu1's d orbitals hold 9.87 electrons, and dxy + dx²−y² − (dxz + dyz)/2 − dz² is −0.01, with z along the axis of Vzz; Cu2's d orbitals hold 9.81 electrons, and dxy + dx²−y² − (dxz + dyz)/2 − dz² is −0.01, with z along the axis of Vzz. These counts move charge from anions to cations, so they compare only between sites with like neighbours, and to about 0.03 electron. A positive imbalance makes Vzz more positive, but uneven p orbitals, which aren't counted, often outweigh it.", "Where the asymmetry is near 1, Vzz's sign and axis say little."]}, "run_times": {"this_property": ["r²SCAN+rVV10 single point with electric field gradients (60 atoms, 60 k-points): 32 s on 16 vCPUs (AMD EPYC).", "r²SCAN+rVV10 single point (60 atoms, 60 k-points): 65 s on 16 vCPUs (AMD EPYC).", "Together these used 26 vCPU-minutes."]}}